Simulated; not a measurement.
{"formula": "BiAl2Se4", "space_group": "P4/nnc", "property": "point defect", "of": {"defect": "interstitial H"}, "method": {"name": "HSE06 supercell at one k-point, with the atoms held where r²SCAN+rVV10 left them after a search in PBEsol, and corrected for its size", "program": "VASP 6.6.1, with our DFT code for the band gap and the permittivities, and pydefect 0.10.1 for the correction", "known_error": "Hydrogen's levels were 0.09 eV from measured ones on average in eight semiconductors, though in wide gaps it came out deep where a shallow state is also seen."}, "notes": ["Charges from +1 to −1 were calculated, in a supercell of 56 atoms whose images lie 11.0 Å apart. There, at one mean-value k-point, away from Γ, VASP relaxed eleven defect structures with PBEsol, and then, with r²SCAN+rVV10, the best at each charge that the defect held. A relaxation stops, often at its first step in the second functional, once it is predicted to gain under 4 meV more in the first or 8 meV in the second, and that gain is counted. One that runs out of steps may have up to 50 meV left. The size correction (after Kumagai and Oba) uses a static permittivity of 8.7 to 17.3 by axis.", "Only its likeliest places were calculated, so a lower one may have been missed. Only the nearest neighbours are listed, so longer bonds may be left out.", "In such a compound of Bi, HSE06's gap may be too wide as well as too narrow, and the levels' depths err with it.", "The remaining notes are on the crystal's structure and ground state.", "Without spin–orbit coupling, the gap in r²SCAN+rVV10 of a compound of Pb, Bi or Po can be far wider than the real one, as it is in PbTe and Bi₂Te₃.", "With spin–orbit coupling a gap in r²SCAN+rVV10 is usually too narrow, so it needn't be nearer the real one than the gap without."], "caution": "The crystal's structure or ground state is in some doubt; see the notes after the results.", "structure": {"origin_choice": 2, "cell": {"a": 7.793, "c": 12.445}, "sites": [["Bi", "4e", 0.25, 0.25, 0.1235], ["Al", "4c", 0.25, 0.75, 0.75], ["Al", "4d", 0.25, 0.75, 0], ["Se", "16k", 0.0785, 0.5893, 0.1253]], "relaxed_in": "r²SCAN+rVV10", "starting_structure": "a calculated one from the Materials Project"}, "values": {"host_band_gap_eV": 3.02, "stable_charges": [1, -1], "transition_levels": [{"charges": "+1/-1", "above_valence_band_eV": 2.01, "below_conduction_band_eV": 1.01}]}, "ground_state": {"method": "r²SCAN+rVV10", "program": "our DFT code", "energy_above_hull_meV_per_atom": 0, "magnetic_order": "none"}, "notes_on_the_results": {"notes": ["VASP then ran HSE06 on three of the defect's structures and on the perfect cell, with the atoms held. Those are the states that were stable in r²SCAN or might become so, and the hybrid hasn't tested any other charge. The valence-band top is the perfect cell's highest level, moved by r²SCAN's step from its k-point to the true top, and the gap of 3.0 eV is HSE06's by our DFT code. These values leave out spin–orbit coupling, which narrows the ground state's gap by 0.87 eV.", "As the Fermi level rises through the gap, the defect's charge goes from +1 to −1. (+1/−1) lies 2.01 eV above the valence-band top and 1.01 eV below the conduction-band bottom. It takes more than one electron at once (negative U), and there the charge 0 lies 0.15 eV higher.", "Counting from the valence-band top, the study from r²SCAN+rVV10's energies, in the same gap, has (+1/−1) at 1.93 eV.", "At a charge of +1, it has 1 Se at 1.45 Å. At a charge of −1, it has 2 Al at 1.77 Å.", "The remaining notes are on the crystal's structure and ground state.", "The ground state's band edges weren't searched for again with spin–orbit coupling, so its gap with that may be too wide."]}, "run_times": {"this_property": ["Our DFT code, r²SCAN single point (28 atoms, 18 k-points): 23 s on 4 vCPUs (AMD EPYC).", "Our DFT code, r²SCAN single point (28 atoms, 75 k-points): 14 s on 16 vCPUs (AMD EPYC).", "Our DFT code, r²SCAN single point with band energies, 6 runs (28 atoms, 18 k-points): from 11 s (bands at 8 k-points) to 19 s (bands at 30 k-points) on 16 vCPUs (AMD EPYC), summing to 1.7 min.", "Our DFT code, r²SCAN single point with band energies (28 atoms, 32 k-points, bands at 4 k-points): 33 s on 4 vCPUs (AMD EPYC).", "Our DFT code, HSE06 single point with band energies (28 atoms, 18 k-points, bands at 5 k-points): 3.6 min on 32 vCPUs (AMD EPYC).", "Our DFT code, r²SCAN DFPT Γ-point phonons, permittivity and Born charges with their ground state (28 atoms, 36 k-points, further k-points of its own for the field's response): 2.7 min on 16 vCPUs (AMD EPYC).", "pydefect, finite-size charge corrections, 13 runs: 2 to 5 s each on 4 vCPUs, summing to 39 s.", "Its runs, timed or not, include those on the perfect crystal, and the semilocal search for the defect's structures."]}}